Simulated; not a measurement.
{"subject": "Segregation of W to the coincidence interface of Ru(0001) with TiN(001)", "series": ["Guests at the coincidence interface of Ru(0001) with TiN(001), in which the guest changes", "W at the interfaces of Ru (hcp), in which the other material or the faces that meet changes"], "method": "Plane-wave PAW r²SCAN, at a cutoff of 510 eV, with no spin–orbit coupling, zero-point energy or entropy. The periodic cell has 184 sites and one guest for every 1.01 nm² of the interface, 9.8 Å from its images. Its size is fixed, and its second interface, whose atoms are held, is 12.9 Å away across the Ru. The learned potential PET-MAD proposed forms at the interface from 47 starts. r²SCAN relaxed 10 of those forms, mostly the likeliest to be lowest. The perfect crystal, in a cell of 96 sites, was searched likewise. The starts had the guest both on sites and in holes, and an atom that it replaces goes to the perfect crystal. A guest beside a vacancy wasn't tried, and a large one may lie lower there. Nor was it tried on the sites of the TiN or inside that, where it may lie lower. Relaxations ran to 0.015 eV/Å, looser than the program's default, on 4 k-points with a Gaussian smearing of 0.25 eV. Each energy is a single point on 26 k-points, at a smearing of 0.15 eV, with a search for lower electronic states, extrapolated to no smearing. In those the program solves a few k-points and interpolates to the rest, which isn't its default, and the search's trials take a coarser mesh. The other cells' meshes are about as dense. The other methods are such single points on r²SCAN's lowest structures, scaled to their own volume of Ru: PBEsol (480 eV, lengths × 0.9954) and RPBE (480 eV, lengths × 1.0116). Neighbours are an element's atoms up to 1.25 times as far as its nearest. A segregation energy is a form's energy less that of the guest's lowest form in the perfect crystal, so a negative one means that the interface binds it. Whether the guest would dissolve or precipitate isn't tested.", "known_errors": "In our tests on 6 cases at interfaces, twice the area moved the lowest segregation energy by 0.04 eV on average (8% of the mean size, and at most 0.11 eV), and the change in the work of separation by 0.07 eV on average (8% of the mean size, and at most 0.18 eV). Harder searches on other potentials found a form over 0.05 eV lower, in the bulk or at the interface, in none of 20 random cases, and on the faces in 4 of 20. None of those tests had a compound wire or SiO2. ", "lab_check": "Too few measurements could be compared to pass or fail our segregation energies at interfaces. Against the only one, a loosely measured enthalpy at Al's interface with Al₂O₃, r²SCAN bound the guest too weakly, by 57% of the measured size.", "clean_interface": {"method": "r²SCAN", "surface_cells_of_wire_and_partner": [16, 11], "angle_between_their_shortest_lattice_vectors_deg": 4.3, "wire_strain_percent": 0, "partner_principal_strains_percent": [3.1, -0.2], "wire_thickness_A": 12.9, "partner_thickness_A": 8.6, "wire_atoms_in_a_full_layer": 16, "wire_atoms_added_at_the_interface": 0, "wires_outer_layers": [{"atoms": 16, "spacing_from_the_partners_first_layer_A": 2.24}], "pairs_across_the_interface": {"Ru-N": {"shortest_A": 2.16, "within_2.6_A": {"pairs_per_nm2": 9.9, "mean_A": 2.26}}, "Ru-Ti": {"shortest_A": 2.44, "within_3.67_A": {"pairs_per_nm2": 48.4, "mean_A": 3.01}}}, "work_of_separation_J_m2": 2.11, "work_of_parting_one_layer_within_the_wire_J_m2": 4.99, "found_by": "learned potentials' searches over translations and the number of the wire's atoms, with the lowest forms relaxed in r²SCAN. The orientation and termination were chosen, and the interface was kept sharp."}, "in_the_perfect_crystal": [{"form": "in place of Ru", "r²SCAN": {"site_without_the_guest": {"neighbours": "12 Ru at a mean 2.67 Å", "Voronoi_volume_A3": 13.5}, "guest_to_neighbours_A": {"Ru": [2.65, 2.65, 2.65, 2.65, 2.65, 2.65, 2.72, 2.72, 2.72, 2.72, 2.72, 2.72]}, "guest_Voronoi_volume_A3": 13.7, "largest_move_of_the_host_A": 0.02, "guest_Bader_charge_e": 0.91, "guest_Hirshfeld_moment_muB": 0.0}, "PBEsol": {"guest_Hirshfeld_moment_muB": 0.0}, "RPBE": {"guest_Hirshfeld_moment_muB": 0.0}}], "at_the_interface": [{"form": "in place of Ru, 3.1 Å from the plane", "such_places_per_nm2": 0.99, "r²SCAN": {"site_without_the_guest": {"neighbours": "12 Ru at a mean 2.70 Å", "Voronoi_volume_A3": 13.9}, "guest_to_neighbours_A": {"Ru": [2.65, 2.69, 2.7, 2.7, 2.7, 2.71, 2.71, 2.71, 2.71, 2.72, 2.72, 2.76]}, "guest_Voronoi_volume_A3": 14.0, "largest_move_of_the_host_A": 0.03, "guest_Bader_charge_e": 0.92, "guest_Hirshfeld_moment_muB": 0.0, "segregation_energy_eV": -0.38}, "PBEsol": {"guest_Hirshfeld_moment_muB": 0.0}, "RPBE": {"guest_Hirshfeld_moment_muB": 0.0}}, {"form": "in place of Ru, 3.2 Å from the plane", "such_places_per_nm2": 0.99, "r²SCAN": {"site_without_the_guest": {"neighbours": "12 Ru at a mean 2.68 Å", "Voronoi_volume_A3": 13.6}, "guest_to_neighbours_A": {"Ru": [2.56, 2.62, 2.69, 2.69, 2.7, 2.7, 2.71, 2.72, 2.72, 2.73, 2.74, 2.74]}, "guest_Voronoi_volume_A3": 13.8, "largest_move_of_the_host_A": 0.04, "guest_Bader_charge_e": 0.94, "guest_Hirshfeld_moment_muB": 0.0, "segregation_energy_eV": -0.37}}, {"form": "in place of Ru, 3.2 Å from the plane", "such_places_per_nm2": 0.99, "r²SCAN": {"site_without_the_guest": {"neighbours": "12 Ru at a mean 2.70 Å", "Voronoi_volume_A3": 13.9}, "guest_to_neighbours_A": {"Ru": [2.61, 2.67, 2.69, 2.7, 2.7, 2.7, 2.71, 2.72, 2.72, 2.73, 2.76, 2.78]}, "guest_Voronoi_volume_A3": 14.0, "largest_move_of_the_host_A": 0.04, "guest_Bader_charge_e": 0.92, "guest_Hirshfeld_moment_muB": 0.0, "segregation_energy_eV": -0.36}}, {"form": "in place of Ru, 3.2 Å from the plane (the roomiest site)", "such_places_per_nm2": 0.99, "r²SCAN": {"site_without_the_guest": {"neighbours": "12 Ru at a mean 2.69 Å", "Voronoi_volume_A3": 13.9}, "guest_to_neighbours_A": {"Ru": [2.62, 2.68, 2.68, 2.69, 2.7, 2.71, 2.72, 2.73, 2.73, 2.73, 2.74, 2.76]}, "guest_Voronoi_volume_A3": 14.0, "largest_move_of_the_host_A": 0.04, "guest_Bader_charge_e": 0.92, "guest_Hirshfeld_moment_muB": 0.0, "segregation_energy_eV": -0.31}}, {"form": "in place of Ru, 3.2 Å from the plane", "such_places_per_nm2": 0.99, "r²SCAN": {"site_without_the_guest": {"neighbours": "12 Ru at a mean 2.67 Å", "Voronoi_volume_A3": 13.5}, "guest_to_neighbours_A": {"Ru": [2.54, 2.65, 2.66, 2.68, 2.7, 2.7, 2.71, 2.71, 2.72, 2.73, 2.73, 2.75]}, "guest_Voronoi_volume_A3": 13.7, "largest_move_of_the_host_A": 0.04, "guest_Bader_charge_e": 0.95, "guest_Hirshfeld_moment_muB": 0.0, "segregation_energy_eV": -0.3}}, {"form": "in place of Ru, 3.2 Å from the plane", "such_places_per_nm2": 0.99, "r²SCAN": {"site_without_the_guest": {"neighbours": "12 Ru at a mean 2.69 Å", "Voronoi_volume_A3": 13.8}, "guest_to_neighbours_A": {"Ru": [2.66, 2.68, 2.68, 2.69, 2.7, 2.71, 2.71, 2.71, 2.71, 2.72, 2.73, 2.73]}, "guest_Voronoi_volume_A3": 14.0, "largest_move_of_the_host_A": 0.03, "guest_Bader_charge_e": 0.93, "guest_Hirshfeld_moment_muB": 0.0, "segregation_energy_eV": -0.3}}, {"form": "in place of Ru, 3.4 Å from the plane (the tightest site)", "such_places_per_nm2": 0.99, "r²SCAN": {"site_without_the_guest": {"neighbours": "12 Ru at a mean 2.65 Å", "Voronoi_volume_A3": 13.1}, "guest_to_neighbours_A": {"Ru": [2.52, 2.53, 2.58, 2.63, 2.65, 2.68, 2.7, 2.71, 2.71, 2.72, 2.76, 2.79]}, "guest_Voronoi_volume_A3": 13.3, "largest_move_of_the_host_A": 0.06, "guest_Bader_charge_e": 0.94, "guest_Hirshfeld_moment_muB": 0.0, "segregation_energy_eV": -0.08}}], "lowest_form": {"segregation_energy_eV": {"r²SCAN": -0.38, "PBEsol": -0.38, "RPBE": -0.35}, "agreement": "The methods agree on the sign. In r²SCAN, PBEsol and RPBE the interface binds the guest. They span 0.03 eV, or 8% of the largest."}, "cohesion": {"method": "The cell is parted between its two materials by 13 Å of vacuum, with a dipole correction, and relaxed. The change in the work of separation is the guest's energy on the faces less that in its lowest form at the interface (Rice and Wang's measure), so a positive one strengthens it and a negative one embrittles it. This is ideal brittle parting, with no plasticity, and it matters only as far as the guest gathers there. r²SCAN relaxed 4 of the potential's forms on the faces. The two materials stay joined at the cell's second interface.", "lab_check": "This sort missed its lab check, of the sign of a guest's effect on adhesion. With the guest in the lowest form that counted on either face, r²SCAN (in some cases r²SCAN+rVV10) had the right sign in 12 of 13 cases where it lowers a measured adhesion, and in 6 of 11 where it raises one (3 of 11 before we found values on oxides' faces unsound, and stopped counting them). With the guest kept on the wire's face those were 9 of 13 and 9 of 11. Most of the measurements are loose, and a bare face can be far more reactive than a real one.", "with_the_guest_on_the_face_of_the_wire": {"form": "in place of Ru, 2.0 Å beneath the outermost plane of the face of Ru", "r²SCAN": {"site_without_the_guest": {"neighbours": "12 Ru at a mean 2.66 Å", "Voronoi_volume_A3": 13.3}, "guest_to_neighbours_A": {"Ru": [2.56, 2.56, 2.57, 2.68, 2.69, 2.7, 2.71, 2.71, 2.72, 2.72, 2.72, 2.72]}, "guest_Voronoi_volume_A3": 13.5, "largest_move_of_the_host_A": 0.03, "guest_Bader_charge_e": 1.0, "guest_Hirshfeld_moment_muB": 0.0, "change_in_work_function_eV": -0.05, "segregation_energy_eV": -0.46}, "PBEsol": {"guest_Hirshfeld_moment_muB": 0.0}, "RPBE": {"guest_Hirshfeld_moment_muB": 0.0}, "change_in_work_of_separation_eV_per_guest": {"r²SCAN": -0.08, "PBEsol": -0.04, "RPBE": -0.06}, "at_this_coverage": {"r²SCAN": {"J_m2": -0.01, "percent_of_the_clean_work": -0.6}}, "agreement": "In r²SCAN and RPBE it lowers the work of separation of the interface. In PBEsol the value is within 0.05 eV of zero. They span 0.04 eV, or 50% of the largest."}, "with_the_guest_on_the_face_of_the_other_material": {"form": "added, 1.7 Å beyond the outermost plane of the face of TiN", "r²SCAN": {"guest_to_neighbours_A": {"N": [1.85]}, "largest_move_of_the_host_A": 0.12, "guest_Bader_charge_e": -0.11, "guest_Hirshfeld_moment_muB": 1.36, "change_in_work_function_eV": 0.03, "segregation_energy_eV": 5.26}, "PBEsol": {"guest_Hirshfeld_moment_muB": 0.49}, "RPBE": {"guest_Hirshfeld_moment_muB": 0.99}, "change_in_work_of_separation_eV_per_guest": {"r²SCAN": 5.64, "PBEsol": 5.86, "RPBE": 5.45}, "at_this_coverage": {"r²SCAN": {"J_m2": 0.89, "percent_of_the_clean_work": 42.3}}, "agreement": "The methods agree on the sign. In r²SCAN, PBEsol and RPBE it raises the work of this parting, which isn't the easiest. They span 0.41 eV, or 7% of the largest."}}, "structure": {"about": "The lowest form at the interface, relaxed in r²SCAN, in Å, from the guest outwards. The interface is normal to z.", "cell": [[-2.704, 9.368, 0.0], [-10.817, 0.0, 0.0], [-0.429, -0.502, 21.452]], "atoms": "W 0.00 0.00 0.00; Ru -1.38 0.68 2.16; Ru 1.39 0.94 2.11; Ru 1.36 -2.32 -0.04; Ru 2.70 0.04 -0.05; Ru -0.01 -1.54 -2.22; Ru -1.38 -2.33 -0.07; Ru 1.34 0.80 -2.22; Ru -2.71 0.01 -0.12; Ru -1.35 2.35 -0.06; Ru -1.35 0.80 -2.22; Ru 0.03 -1.70 2.12; Ru 1.35 2.41 -0.07; Ru 2.72 -1.44 2.15; Ru 0.05 3.20 1.97; Ru 2.68 -1.53 -2.22; Ru -2.84 -1.56 2.01; Ru -2.68 -1.53 -2.29; Ru -0.02 3.13 -2.24; Ti 0.69 -0.36 4.28; Ru -0.03 0.01 -4.37; N -1.37 0.14 4.28; Ru -4.11 0.81 1.83; Ru 1.42 -3.91 1.98; Ru 4.02 -2.31 -0.12; Ru -2.74 3.07 2.15; Ru 4.14 0.85 1.95; Ru -0.01 -4.67 -0.09; Ru 4.03 2.35 -0.21; Ru 1.34 -3.88 -2.24; Ru -1.33 -3.86 -2.27; Ru -4.04 -2.33 -0.26; Ru -4.03 2.36 -0.21; Ru -1.47 -3.94 2.12; Ru 4.04 0.80 -2.27; Ru -2.69 3.16 -2.24; Ru 2.69 3.15 -2.26; Ru -4.04 0.80 -2.31; N 1.07 1.70 4.28; Ru 2.81 3.21 2.13; N 0.32 -2.43 4.28; Ti -1.02 2.25 4.28; Ti -1.71 -2.10 4.26; Ru 1.33 -2.32 -4.36; Ru 2.70 0.02 -4.36; Ru 1.35 2.37 -4.35; N 2.78 -0.87 4.27; Ru -1.38 2.34 -4.40; Ru -1.37 -2.32 -4.44; Ru -2.71 0.01 -4.45; Ru -2.68 -4.66 -0.25; Ru 2.72 -4.65 -0.10; Ru 5.41 0.01 -0.24; Ti 3.11 1.35 4.25; Ti -3.41 0.42 4.22; Ti 2.41 -2.98 4.30; Ru -4.04 -3.89 1.73; N -3.07 2.67 4.25; N -3.80 -1.62 4.20; Ti 1.39 3.85 4.28; Ru 5.43 -1.53 1.79; Ru 4.10 -3.82 2.16; Ru 4.05 -3.87 -2.24; Ru 5.40 -1.55 -2.31; Ru -4.06 -3.89 -2.32; N -0.65 4.32 4.32; Ti 0.01 -4.58 4.26; N -2.07 -4.17 4.22; Ru -0.01 4.71 -4.35; Ru 4.06 -2.32 -4.39; N 0.70 -0.37 6.37; Ru -4.05 -2.32 -4.44; Ru 4.06 2.35 -4.42; Ru -4.05 2.36 -4.43; N 3.47 3.44 4.22; Ti 4.81 -1.15 4.20; Ru -5.42 3.15 1.74; Ti -1.39 0.09 6.36; Ru 1.33 0.80 -6.40; Ru -5.41 3.13 -2.32; Ti 1.07 1.73 6.39; Ru -0.02 -1.54 -6.55; Ru -1.35 0.80 -6.58; N -1.02 2.20 6.37; Ti 0.33 -2.46 6.39; N -1.76 -2.06 6.34; Ru 2.71 4.71 -4.41; Ti 2.79 -0.83 6.37; Ru -2.73 4.70 -4.42; Ru 5.42 0.01 -4.44; Ti -4.29 -3.72 4.15; N 4.48 -3.40 4.25; N -5.60 0.91 4.20; Ru 5.38 -4.67 -0.18; Ru 2.70 -1.53 -6.42; Ru -0.04 3.13 -6.41; N 3.16 1.33 6.34; N -3.48 0.49 6.31; Ti -5.12 3.00 4.16; Ru -2.71 -1.52 -6.65; N 2.42 -2.93 6.37; Ti -3.11 2.62 6.34; Ti -3.85 -1.66 6.32; N 1.44 3.88 6.37; Ru 1.32 -3.89 -6.46; Ru 2.73 3.15 -6.49; Ru 4.08 0.79 -6.54; Ti -0.65 4.32 6.40; Ru -1.36 -3.86 -6.60; Ru -2.71 3.15 -6.57; Ru -4.06 0.80 -6.62; N -0.03 -4.61 6.36; Ti -2.13 -4.22 6.31; Ti 3.53 3.49 6.31; N 4.88 -1.22 6.31; Ru -5.40 4.70 -4.43; N -4.22 -3.77 6.29; Ti -5.57 0.93 6.32; Ti 4.51 -3.36 6.35; Ti 0.70 -0.35 8.48; Ru 4.08 -3.87 -6.46; N -1.39 0.06 8.46; Ru 0.14 0.04 -8.67; Ru -4.06 -3.91 -6.59; Ru 5.42 -1.57 -6.61; N -5.21 3.04 6.29; N 1.07 1.76 8.51; Ru 1.32 2.37 -8.39; Ti -1.02 2.21 8.49; N 0.34 -2.50 8.49; Ru 2.67 0.01 -8.45; Ti -1.76 -2.10 8.44; Ru 1.40 -2.33 -8.48; N 2.79 -0.79 8.48; Ru -5.43 3.12 -6.57; Ti -3.48 0.45 8.42; Ti 3.16 1.35 8.45; Ru -1.25 2.41 -8.76; Ru -1.36 -2.18 -8.81; Ru -2.75 0.16 -8.77; Ti 2.43 -2.94 8.48; N -3.11 2.61 8.44; N -3.85 -1.64 8.43; Ti 1.43 3.87 8.49; N -0.64 4.31 8.51; Ru 0.00 4.69 -8.39; Ti -0.04 -4.63 8.46; N -2.13 -4.20 8.43; Ru 3.96 -2.36 -8.61; N 3.53 3.48 8.43; Ti 4.88 -1.18 8.43; Ru -4.14 2.37 -8.64; Ru 4.00 2.30 -8.82; Ru -4.09 -2.46 -8.77; Ti -4.21 -3.74 8.42; N -5.57 0.92 8.43; N 4.51 -3.34 8.45; Ru 2.59 4.64 -8.78; Ru 5.38 -0.08 -8.81; Ti -5.20 3.04 8.41; Ru -2.68 4.79 -8.80; N 0.66 -0.39 10.60; Ti -1.44 0.09 10.55; Ti 1.14 1.71 10.64; N -1.08 2.15 10.58; Ti 0.27 -2.43 10.58; N -1.77 -2.15 10.52; Ti 2.86 -0.86 10.59; N -3.47 0.42 10.53; N 3.19 1.39 10.54; Ru -5.46 4.63 -8.64; N 2.46 -2.92 10.60; Ti -3.15 2.57 10.54; Ti -3.84 -1.65 10.52; N 1.50 3.92 10.58; Ti -0.73 4.37 10.64; N -0.07 -4.68 10.55; Ti -2.13 -4.25 10.53; Ti 3.58 3.51 10.52; N 4.89 -1.14 10.53; Ti -5.56 0.96 10.50; N -4.22 -3.71 10.53; Ti 4.56 -3.37 10.54; N -5.20 3.04 10.49"}, "run_times": ["relaxations with the learned potential PET-MAD, which propose the guest's sites, 3 runs (96 to 184 atoms): 101 to 266 s each on 16 vCPUs (AMD EPYC, Intel Xeon).", "r²SCAN relaxation, 4 runs (96 to 97 atoms): 80 to 1,221 s each on 8 vCPUs (AMD EPYC).", "r²SCAN single point, with a search for lower electronic states, in the DFT code, 2 runs (96 atoms): 664 to 970 s each on 8 vCPUs (AMD EPYC).", "PBEsol stresses of the perfect crystal, for its lattice, in the DFT code (2 atoms): 13 s on 16 vCPUs (AMD EPYC).", "PBEsol single point, with a search for lower electronic states, in the DFT code, 2 runs (96 atoms): 578 to 595 s each on 8 vCPUs (AMD EPYC).", "RPBE stresses of the perfect crystal, for its lattice, in the DFT code (2 atoms): 13 s on 16 vCPUs (AMD EPYC).", "RPBE single point, with a search for lower electronic states, in the DFT code, 2 runs (96 atoms): 588 to 610 s each on 8 vCPUs (AMD EPYC).", "r²SCAN relaxation, 12 runs (184 atoms): 316 to 1,271 s each on 16 vCPUs (AMD EPYC, Intel Xeon).", "r²SCAN single point, with a search for lower electronic states, in the DFT code (184 atoms): 2,084 s on 16 vCPUs (AMD EPYC).", "r²SCAN single point, with a search for lower electronic states, in the DFT code, 10 runs (184 to 185 atoms): 48 to 109 s each on one H100.", "PBEsol single point, with a search for lower electronic states, in the DFT code, 3 runs (184 to 185 atoms): 35 to 46 s each on one H100.", "PBEsol single point, with a search for lower electronic states, in the DFT code, 2 runs (184 atoms): 29 to 40 s each on one H200.", "RPBE single point, with a search for lower electronic states, in the DFT code, 3 runs (184 to 185 atoms): 36 to 48 s each on one H100.", "RPBE single point, with a search for lower electronic states, in the DFT code, 2 runs (184 atoms): 37 to 39 s each on one H200.", "r²SCAN relaxation (184 atoms): 20 s on one H200.", "r²SCAN relaxation, 6 runs (184 to 185 atoms): 19 to 69 s each on one H100.", "r²SCAN single point, with a search for lower electronic states, in the DFT code (184 atoms): 73 s on one H200."]}